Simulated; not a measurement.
{"formula": "Ca2Al2Sn2O9", "space_group": "Pbcn", "property": "point defect", "of": {"defect": "Al vacancy"}, "method": {"name": "r²SCAN supercell at one k-point, searched from several starting structures in PBEsol, corrected for its size, and set against HSE06's band edges", "program": "VASP 6.6.1, with our DFT code for the band edges and the permittivity, and pydefect 0.10.1 for the correction"}, "notes": ["Charges from +3 to −3 were calculated, in a supercell of 120 atoms whose images lie 10.5 Å apart. There, at one mean-value k-point, away from Γ, VASP relaxed 61 defect structures with PBEsol, and then, with r²SCAN, the best at each charge that the defect held. A relaxation stops, often at its first step in the second functional, once it is predicted to gain under 4 meV more in the first or 8 meV in the second, and that gain is counted. One that runs out of steps may have up to 50 meV left. The size correction (after Kumagai and Oba) uses a static permittivity of 9.0 to 9.9 by axis.", "The remaining notes are on the crystal's structure and ground state.", "The gap in r²SCAN is typically 20 to 30% too narrow, by our tests."], "caution": "Some of these results are doubtful; see the notes after them.", "values": {"host_band_gap_eV": 4.84, "stable_charges": [3, 2, 1, 0, -2, -3], "further_charges_may_be_stable": true, "transition_levels": [{"charges": "+3/+2", "above_valence_band_eV": 0.82, "below_conduction_band_eV": 4.02}, {"charges": "+2/+1", "above_valence_band_eV": 1.41, "below_conduction_band_eV": 3.43}, {"charges": "+1/0", "above_valence_band_eV": 1.78, "below_conduction_band_eV": 3.05}, {"charges": "0/-2", "above_valence_band_eV": 2.65, "below_conduction_band_eV": 2.18}, {"charges": "-2/-3", "above_valence_band_eV": 3.2, "below_conduction_band_eV": 1.64}], "formation_energy_with_fermi_level_at_valence_band_top_eV": {"+3": 1.59, "+2": 2.41, "+1": 3.82, "0": 5.6, "-1": 8.33, "-2": 10.91, "-3": 14.11}, "formation_energy_with_fermi_level_in_mid_gap_eV": 5.6, "growth_for_these_energies": {"favours_the_defect": "most", "chemical_potentials_from_elements_at_0_K_eV": {"Al": -6.76}, "in_equilibrium_with": ["O₂ gas at 1000 K and 1 bar", "solid CaSnO₃ from the Materials Project"]}, "opposite_growth": {"chemical_potentials_from_elements_at_0_K_eV": {"Al": -3.85}, "in_equilibrium_with": ["elemental Sn", "solid Al₂O₃ from the Materials Project", "solid CaAl₂O₄ from the Materials Project"], "adds_to_formation_energy_eV": 2.91}, "unpaired_electrons": {"+3": 0, "+2": 1, "+1": 0, "0": 1, "-2": 1, "-3": 0}, "capture_of_a_carrier": {"charge_before": -2, "captures": "hole", "zero_phonon_line_eV": 2.57, "relaxation_energy_eV": 0.75, "mean_phonon_energy_meV": 59, "huang_rhys_factor": 12.7, "classical_barrier_to_nonradiative_capture_eV": 1.11, "emission_peak_if_radiative_eV": 1.82, "emission_width_at_300_K_eV": 0.55}}, "structure": {"cell": {"a": 8.995, "b": 5.5, "c": 14.914}, "sites": [["Ca", "8d", 0.0669, 0.1376, 0.1459], ["Al", "8d", 0.1568, 0.3093, 0.5286], ["Sn", "8d", 0.1554, 0.3661, 0.834], ["O", "4c", 0, 0.4732, 0.25], ["O", "8d", 0.0146, 0.2279, 0.9259], ["O", "8d", 0.1618, 0.3089, 0.4095], ["O", "8d", 0.1674, 0.0353, 0.7723], ["O", "8d", 0.2271, 0.4199, 0.0717]], "relaxed_in": "r²SCAN", "starting_structure": "a measured one from the Crystallography Open Database"}, "ground_state": {"method": "r²SCAN", "program": "our DFT code", "energy_above_hull_meV_per_atom": 0, "magnetic_order": "none"}, "notes_on_the_results": {"notes": ["Aligned by the mean electrostatic potential, HSE06's valence-band top lies 0.83 eV below r²SCAN's, and its conduction-band bottom 0.21 eV above r²SCAN's, whose gap is 3.79 eV with the supercell's settings. These values leave out spin–orbit coupling, which hardly changes the ground state's gap. Unless it is said below, a deep level stays put while those edges move, so its depth changes by that edge's shift.", "The level (0/−2) takes more than one electron at once, but there the charge −1 lies 0.08 eV higher, so near that a negative U isn't shown.", "At a charge of −3, its 4 nearest O (at first 1.74 to 1.78 Å away) move about 0.25 Å outwards. At a charge of −2, with one unpaired electron and 76% of the atoms' spin on one O, its 4 nearest O (at first 1.74 to 1.78 Å away) move about 0.15 Å outwards. At a charge of 0, with one unpaired electron and 94% of the atoms' spin on two O, one O atom nearby moves 1.2 Å, and then has 1 O at 1.34 Å. At a charge of +1, one O atom nearby moves 1.8 Å, into the empty site, and then has 2 O at 1.44 to 1.50 Å. At a charge of +2, with one unpaired electron and 73% of the atoms' spin on two O, one O atom nearby moves 1.8 Å, into the empty site, and then has 2 O at 1.40 to 1.48 Å.", "At a charge of −2 the defect can capture a hole from the valence-band top, which frees 2.57 eV. The atoms then move, by 1.8 amu^½ Å in mass-weighted distance, and give 0.75 eV to phonons, so the emission peaks at 1.82 eV. Of that relaxation, 0.31 eV is the correction for the cell's size, mostly for the ions' polarisation beyond it. The motion and its forces are only those within the cell. By the forces that set off that motion, the phonons' mean energy is 59 meV, and so the Huang–Rhys factor is 13. That makes the band 0.50 eV wide at half its height in the cold, and 0.55 eV at 300 K. The two states' parabolas cross 1.1 eV up, which is the classical barrier to capture without light. Any error in HSE06's gap passes into these energies. This capture is at the level (−1/−2), 2.57 eV above the valence-band top and 2.26 eV below the conduction-band bottom. That isn't among the levels above, since the state at a charge of −1 misses being stable by 0.08 eV where it comes nearest. In that state, with two unpaired electrons and 72% of the atoms' spin on two O, its 4 nearest O (at first 1.74 to 1.78 Å away) move about 0.15 Å outwards. Stiff modes rule the phonons' mean energy, so the Huang–Rhys factor is a lower bound. The hole is taken from its band's edge, though by this method it first traps itself in this crystal, by 0.80 eV, which would lower the zero-phonon line by as much. In our tests in GaN, this method's emission peaks were 0.15 to 0.9 eV too low.", "At a charge of +3 at least one starting structure didn't settle, or rearranged the whole cell, and is left out. At a charge of −1 or above, the vacancy's holes can bond the anions around it in many ways. So further starting structures brought those anions together, or moved one towards the empty site. The most promising new structures, if any, were also relaxed in r²SCAN, and count where it finds them clearly lower. A still lower one isn't ruled out.", "O₂ is taken as no richer than at 1000 K and 1 bar, and all else is at 0 K. With the Fermi level less than 0.13 eV below the conduction-band bottom its energy is below zero, so it would form until it had pushed the Fermi level back.", "The size correction reaches 1.9 eV, so the energy at a charge of −3 is less sure. The level (+3/+2) lies inside r²SCAN's own valence band, and would leave the gap if it moved with that edge to HSE06's. By this method, the last hole at a charge of +3 is bound hardly more deeply, if at all, than one that traps itself in the perfect crystal, which gains 0.80 eV with its self-interaction avoided. So it may belong or pass to the host, and that charge may not be stable. Its structure at a charge of +3 isn't described here, and may differ by bonds that are broken or made. Each charge's spin was chosen at a k-point that splits degenerate levels, and in PBEsol unless another came close there, so a higher one may be the true one. Only the nearest neighbours are listed, so longer bonds may be left out. HSE06 often makes so wide a gap too narrow, by a few tenths of an eV or, in the widest, by over 2 eV, so levels may lie further from one edge or both than is given, and one just inside the true gap may be missed. The edges' error also passes into the formation energies of charged states, and of those with a shallow or localised carrier."], "on_the_method": {"known_error": "This sort of defect wasn't checked systematically, but donors' levels deeper than 0.1 eV were 0.4 eV from measured ones on average, and anion vacancies' 0.6 eV; formation energies were 0.5 eV off for Schottky and Frenkel pairs, nearly all in halides, and a like calculation of neutral oxygen vacancies was 0.8 eV off."}}, "run_times": {"this_property": ["Our DFT code, HSE06 single point with band energies (60 atoms, 8 k-points, bands at 1 k-point): 2.9 min on 32 vCPUs (Intel Xeon).", "Our DFT code, r²SCAN single point with band energies (60 atoms, 30 k-points, bands at 4 k-points): 17 s on 16 vCPUs (Intel Xeon).", "Our DFT code, r²SCAN DFPT Γ-point phonons, permittivity and Born charges with their ground state (60 atoms, 12 k-points, further k-points of its own for the field's response): 10 s on one H100 GPU.", "pydefect, finite-size charge corrections, 67 runs: 2 to 4 s each on 4 vCPUs, summing to 3.2 min.", "Its runs, timed or not, include those on the perfect crystal, and any on an element, but not those behind its hull of competing phases."]}}